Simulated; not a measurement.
{"conductor": "Cu (fcc)", "grain_boundary": "asymmetric 35.4° boundary (1 -4 1)/(-11 -4 5) (Σ27)", "guest": "O", "series": ["One O atom in each repeat of the asymmetric 35.4° boundary (1 -4 1)/(-11 -4 5) (Σ27) of Cu (fcc)"], "method_of_the_energies": "Plane-wave PAW DFT in our DFT code, at 0 K, without vibrations or spin–orbit coupling. The periodic cell has 230 atoms, and two boundaries about 16 Å apart, which an inversion makes alike. r²SCAN relaxed its atoms (to 0.015 eV/Å, on a coarser mesh, and without the program's test for saddles) and its third vector. The energies are single points on a mesh of 24 k-points in the whole zone, in a single layer along the normal, with a Gaussian smearing of 0.15 eV extrapolated to none, and with the search for lower electronic states on. Those in PBEsol and RPBE are on r²SCAN's structures, scaled evenly to each method's own bulk volume. The plane waves fade out smoothly around 540 eV in r²SCAN, 510 eV in PBEsol and 510 eV in RPBE. The segregation energy is the cost of moving the guest to the boundary from the perfect crystal, so a negative one favours the boundary. In the perfect crystal the guest has the lowest of 3 forms that r²SCAN relaxed, in holes that a learned potential proposed or in an atom's place. That cell is fixed, and has 144 sites and 78 k-points. Any of the host's atoms that are gained or lost count at the bulk's energy. The clean boundary has the same cutoffs and k-points.", "method_of_the_resistance": "Landauer transmission at zero bias between two semi-infinite perfect crystals, from plane-wave PAW DFT in our DFT code, in r²SCAN, PBEsol and LAK (the meta-GGA of Lebeda, Aschebrock and Kümmel), all on one structure. The junction's potential comes from a slab of 332 atoms, with about 15 Å or more of each crystal, k-points that span 38 Å or more, a Gaussian smearing of 0.1 eV and no search for lower electronic states. Each crystal's potential comes from a bulk run of its own. The plane waves fade out smoothly around 540 eV in r²SCAN, 510 eV in PBEsol and 570 eV in LAK. The conductance per area, G, is averaged over the electrons' energies at 300 K, with the atoms at rest, and is summed over 72 inequivalent k-points in r²SCAN, on a fixed mesh of 14×10. With G₁ and G₂ the perfect crystals' ballistic conductances, the specific resistance is 1/G − (1/G₁ + 1/G₂)/2, a formula that takes the arriving electrons' directions to be randomised. 1 fΩ m² is 10⁻¹⁵ Ω m². The junction is one boundary of the periodic cell, cut midway to the next on each side, and not relaxed again. The program's second, refined self-consistent run was left out.", "structure_found_by": "The clean boundary is the lowest that r²SCAN relaxed after a search on learned potentials. The learned potential PET-MAD relaxed one O atom in each of 158 of the boundary's holes, which gave 91 unlike sites that lie within 4 Å of its plane and beside a disturbed atom. This series takes that potential's three lowest, and others spread evenly over its ranks. This one was number 65 from the lowest, and r²SCAN relaxed it, with no annealing. The guests repeat with the cell.", "tests": "For three lone O and C atoms at such boundaries in Ru and Cu, finer meshes at the boundary changed the segregation energy by at most 0.025 eV (2.5%). A finer sum over k-points, with 15 Å of each crystal in place of 11, changed the added resistance by at most 3% of itself. Thicker grains weren't tested with a guest. Without one, grains about 1.7 times as thick changed the resistance by 7% in MoSi2, by 4% in Cu and by under 2% in seven other conductors. On 15 ordered grain boundaries in 11 conductors, 25 Å of each crystal in the slab changed the resistance by at most 0.5%. As a second code, SIESTA with TBtrans repeated 21 of our smaller general boundaries and faults in PBEsol, on the same structures and by the same formula. Of those, 9 had guests, and all were drawn at random. Our DFT code's whole resistance differed from SIESTA's by a median 0.9%, and by at most 19%.", "lab_check": "We found no usable measurement of what a known amount of an impurity adds to a boundary's resistance. On elemental metals' clean boundaries this method missed its lab check, as in earlier studies, since real polycrystals resisted up to several times as much. These energies haven't been compared with measurements.", "geometry": {"chosen": "At random, from the boundaries with unlike planes on the two sides that fit a small periodic cell, are turned by over 15° and lie over 10° from a symmetric one, leaving out those near Σ3 to Σ11. It stands for a general boundary, but isn't a draw from a real film's.", "lower grain": {"plane": "(1 -4 1)", "along_x": "[1 0 -1]"}, "upper grain": {"plane": "(-11 -4 5)", "along_x": "[1 -4 -1]"}, "disorientation_deg": 35.4, "that_smallest_equivalent_rotation's_axis_from_the_boundary's_normal_deg": 18, "sigma": 27, "largest_strain_of_either_grain_in_the_plane_percent": 0.0, "r²SCAN_lattice_constants_A": [3.576, 3.576, 3.576]}, "guests_per_nm2": 1.23, "segregation_energy_eV": {"r²SCAN": -0.54, "PBEsol": -0.55, "RPBE": -0.46}, "resistance": {"r²SCAN": {"specific_resistance_fOhm_m2": 0.31, "conductance_per_fOhm_m2": 0.8375, "perfect_crystal's_ballistic_conductance_per_fOhm_m2": 1.13, "percent_of_channels_reflected": 25.9, "percent_that_must_reflect_for_want_of_a_channel_at_the_same_wavevector_of_this_cell": 3.0, "change_in_the_resistance_on_every_other_k_point_percent": -0.4}, "PBEsol": {"specific_resistance_fOhm_m2": 0.308, "conductance_per_fOhm_m2": 0.8402, "perfect_crystal's_ballistic_conductance_per_fOhm_m2": 1.13, "percent_of_channels_reflected": 25.9, "percent_that_must_reflect_for_want_of_a_channel_at_the_same_wavevector_of_this_cell": 3.0, "change_in_the_resistance_on_every_other_k_point_percent": -0.6}, "LAK": {"specific_resistance_fOhm_m2": 0.316, "conductance_per_fOhm_m2": 0.8318, "perfect_crystal's_ballistic_conductance_per_fOhm_m2": 1.13, "percent_of_channels_reflected": 26.3, "percent_that_must_reflect_for_want_of_a_channel_at_the_same_wavevector_of_this_cell": 3.0, "change_in_the_resistance_on_every_other_k_point_percent": -0.5}}, "its_range_across_methods_as_percent_of_their_mean": 2.6, "resistivity_that_one_such_boundary_across_a_line_every_10_nm_would_add_uOhm_cm": {"r²SCAN": 3.1, "PBEsol": 3.08, "LAK": 3.16}, "the_clean_boundary": {"r²SCAN_energy_J_m2": 1.03, "specific_resistance_fOhm_m2": {"r²SCAN": 0.167, "PBEsol": 0.168, "LAK": 0.171}}, "added_resistance": {"fOhm_m2": {"r²SCAN": 0.143, "PBEsol": 0.14, "LAK": 0.145}, "as_percent_of_the_clean": {"r²SCAN": 85.4, "PBEsol": 83.7, "LAK": 84.7}, "agreement": "Every method has the resistance rise.", "fOhm_m2_on_every_other_k_point": {"r²SCAN": 0.142, "PBEsol": 0.14, "LAK": 0.144}}, "the_boundary": {"about": "In r²SCAN, against the perfect crystal with as many atoms. An atom is disturbed if its dozen or so nearest neighbours lie, as a root mean square, over 0.25 Å from their places on either side. Those counts, the distances and the holes are of the host's atoms alone. A guest's neighbours reach to 1.25 times its shortest bond to another element, allowing for the atoms' sizes.", "guests": [{"height_over_the_boundary's_plane_A": -1.7, "neighbours_A": [["Cu", 1.93], ["Cu", 1.96], ["Cu", 1.99], ["Cu", 2.1], ["Cu", 2.14], ["Cu", 2.15]], "Voronoi_volume_A3": 8.9, "Bader_charge_e": -1.12}], "the_guest_in_the_bulk": {"sort": "an added atom", "neighbours_A": [["Cu", 1.96], ["Cu", 1.96], ["Cu", 1.97], ["Cu", 1.97], ["Cu", 1.97], ["Cu", 1.97]], "Voronoi_volume_A3": 7.6, "Bader_charge_e": -1.17}, "farthest_that_a_host_atom_moved_A": 0.92, "with_the_guests": {"repeat's_area_A2": 81.4, "excess_volume_A3_per_A2": 0.39, "disturbed_atoms_per_nm2": 46.7, "thickness_of_their_layer_A": 6.0, "change_in_pairs_within_3.05_A_per_nm2": {"Cu–Cu": -18.4}, "shortest_distances_A": {"Cu–Cu": {"here": 2.29, "in_the_bulk": 2.53}}, "roomiest_hole's_distance_to_its_atoms_A": {"here": 1.99, "in_the_bulk": 1.79}}, "clean": {"repeat's_area_A2": 81.4, "excess_volume_A3_per_A2": 0.3, "disturbed_atoms_per_nm2": 46.7, "thickness_of_their_layer_A": 6.3, "change_in_pairs_within_3.05_A_per_nm2": {"Cu–Cu": -11.1}, "shortest_distances_A": {"Cu–Cu": {"here": 2.29, "in_the_bulk": 2.53}}, "roomiest_hole's_distance_to_its_atoms_A": {"here": 1.98, "in_the_bulk": 1.79}}}, "structure": {"repeat_in_the_plane_A": [[7.5851, 0.0, 0.0], [2.5284, 10.727, 0.0]], "lower_crystal": {"fills_the_heights_below_A": -0.211, "vectors_A": [[-2.5284, 0.0, 0.0], [0.0, -10.727, 0.0], [1.2642, -4.1716, 0.4214]], "atoms_A": [["Cu", 3.793, 10.727, 0.0]]}, "atoms_between_A": [["Cu", 1.287, 0.0, -0.007], ["Cu", 3.793, 0.0, 0.0], ["Cu", 6.298, 0.0, 0.007], ["Cu", 7.568, 6.554, 0.426], ["Cu", 2.502, 6.556, 0.431], ["Cu", 5.028, 6.572, 0.459], ["Cu", 6.343, 2.364, 0.826], ["Cu", 1.338, 2.373, 0.832], ["Cu", 3.844, 2.379, 0.866], ["Cu", 7.544, 8.936, 1.259], ["Cu", 2.49, 8.93, 1.26], ["Cu", 5.016, 8.971, 1.322], ["Cu", 6.329, 4.759, 1.647], ["Cu", 3.765, 4.736, 1.654], ["Cu", 1.26, 4.749, 1.686], ["Cu", 7.665, 0.54, 2.046], ["Cu", 5.07, 0.579, 2.111], ["Cu", 2.567, 0.595, 2.177], ["Cu", 6.317, 7.197, 2.521], ["Cu", 8.806, 7.098, 2.542], ["Cu", 3.697, 7.201, 2.549], ["Cu", 7.697, 2.928, 2.818], ["Cu", 5.072, 2.994, 3.016], ["Cu", 2.609, 2.933, 3.07], ["Cu", 8.82, 9.388, 3.383], ["Cu", 6.337, 9.537, 3.431], ["Cu", 3.704, 9.551, 3.51], ["Cu", 4.988, 5.461, 3.584], ["Cu", 2.443, 5.25, 3.801], ["Cu", 7.478, 5.426, 3.847], ["Cu", 6.489, 0.836, 4.084], ["Cu", 3.918, 1.136, 4.342], ["Cu", 1.429, 1.171, 4.375], ["O", 6.618, 2.752, 4.486], ["Cu", 5.079, 7.737, 4.624], ["Cu", 2.423, 7.659, 4.703], ["Cu", 7.572, 7.749, 4.741], ["Cu", 0.954, 3.522, 5.049], ["Cu", 5.641, 4.136, 5.404], ["Cu", 5.085, 10.046, 5.504], ["Cu", 3.322, 3.302, 5.646], ["Cu", 3.875, 5.881, 5.651], ["Cu", 7.683, 10.015, 5.703], ["Cu", 2.546, 10.409, 5.938], ["Cu", 8.875, 5.723, 5.957], ["Cu", 5.78, 1.74, 6.13], ["Cu", 6.462, 6.269, 6.24], ["Cu", 3.712, 8.352, 6.573], ["Cu", 3.648, 0.957, 6.849], ["Cu", 1.474, 2.03, 6.885], ["Cu", 8.362, 7.847, 7.203], ["Cu", 7.169, 3.676, 7.232], ["Cu", 6.18, 9.002, 7.484], ["Cu", 4.892, 4.907, 7.543], ["Cu", 2.833, 6.413, 7.691], ["Cu", 4.181, 10.472, 7.835], ["Cu", 7.101, 1.138, 8.018], ["Cu", 2.691, 3.942, 8.085], ["Cu", 4.942, 2.599, 8.179], ["Cu", 8.259, 5.497, 8.392], ["Cu", 6.185, 6.761, 8.601], ["Cu", 9.635, 9.459, 8.608], ["Cu", 4.971, 0.13, 8.771], ["Cu", 4.172, 8.13, 8.859], ["Cu", 2.831, 1.594, 9.081], ["Cu", 0.743, 2.956, 9.248], ["Cu", 6.251, 4.366, 9.481], ["Cu", 4.101, 5.753, 9.659], ["Cu", 7.496, 8.529, 9.668], ["Cu", 1.962, 7.205, 9.743], ["Cu", 5.449, 9.924, 9.911], ["Cu", 0.765, 0.545, 10.064], ["Cu", 6.219, 1.952, 10.212], ["Cu", 4.079, 3.381, 10.345], ["Cu", 1.97, 4.767, 10.466], ["Cu", 7.476, 6.167, 10.7], ["Cu", 5.409, 7.545, 10.868], ["Cu", 8.742, 10.289, 10.947], ["Cu", 3.269, 8.947, 10.957], ["Cu", 4.13, 0.979, 11.144], ["Cu", 2.004, 2.365, 11.339], ["Cu", 7.495, 3.748, 11.517], ["Cu", 5.378, 5.152, 11.692], ["Cu", 3.246, 6.562, 11.818], ["Cu", 8.719, 7.959, 11.93], ["Cu", 6.658, 9.328, 12.031], ["Cu", 4.557, 10.707, 12.169], ["Cu", 7.483, 1.352, 12.297], ["Cu", 5.371, 2.765, 12.448], ["Cu", 3.25, 4.164, 12.599], ["Cu", 8.74, 5.551, 12.771], ["Cu", 6.64, 6.943, 12.946], ["Cu", 4.532, 8.338, 13.063], ["Cu", 2.417, 9.726, 13.158], ["Cu", 5.379, 0.375, 13.265], ["Cu", 3.277, 1.768, 13.424], ["Cu", 1.164, 3.152, 13.597], ["Cu", 6.64, 4.549, 13.76], ["Cu", 4.52, 5.951, 13.906], ["Cu", 2.408, 7.346, 14.042], ["Cu", 7.896, 8.733, 14.172], ["Cu", 5.804, 10.114, 14.289], ["Cu", 1.167, 0.77, 14.414], ["Cu", 6.639, 2.159, 14.553], ["Cu", 4.527, 3.557, 14.704], ["Cu", 2.419, 4.951, 14.867], ["Cu", 7.897, 6.342, 15.031], ["Cu", 5.79, 7.734, 15.171], ["Cu", 3.684, 9.124, 15.287], ["Cu", 9.167, 10.509, 15.404], ["Cu", 4.535, 1.17, 15.533], ["Cu", 2.428, 2.561, 15.686], ["Cu", 7.902, 3.952, 15.848], ["Cu", 5.789, 5.347, 16.005], ["Cu", 3.677, 6.742, 16.149], ["Cu", 9.158, 8.132, 16.285], ["Cu", 7.057, 9.517, 16.407]], "upper_crystal": {"fills_the_heights_above_A": 16.477, "vectors_A": [[7.5851, 0.0, 0.0], [2.5284, 10.727, 0.0], [-2.107, 1.3905, 0.1405]], "atoms_A": [["Cu", 4.528, -1.21, 16.407]]}}, "run_times": ["relaxations of the guest in the boundary's holes, on the learned potential PET-MAD (230 atoms): 1,070 s on 32 vCPUs (AMD EPYC).", "r²SCAN relaxation of the boundary with its guest, in our DFT code (230 atoms): 19 s on one H200.", "r²SCAN single points of the grains' perfect crystals, in our DFT code, 2 runs (1 atoms): 10 to 14 s each on one H200.", "r²SCAN relaxation of the clean boundary, in our DFT code (228 atoms): 11 s on one H200.", "relaxations of the guest in the perfect crystal's holes, on the learned potential PET-MAD (145 atoms): 118 s on 16 vCPUs (AMD EPYC).", "r²SCAN relaxation of the guest in the perfect crystal, in our DFT code, 3 runs (144 to 145 atoms): 145 to 305 s each on 16 vCPUs (AMD EPYC).", "r²SCAN single point of the perfect supercell, in our DFT code (144 atoms): 45 s on 16 vCPUs (AMD EPYC).", "r²SCAN single point of the guest in the perfect crystal, in our DFT code (145 atoms): 108 s on one H200.", "r²SCAN single point of the perfect supercell, in our DFT code (144 atoms): 127 s on one H200.", "PBEsol relaxation of the bulk, in our DFT code (1 atoms): 6 s on 16 vCPUs (AMD EPYC).", "PBEsol single point of the guest in the perfect crystal, in our DFT code (145 atoms): 56 s on one H200.", "PBEsol single point of the perfect supercell, in our DFT code (144 atoms): 35 s on one H200.", "RPBE relaxation of the bulk, in our DFT code (1 atoms): 6 s on 16 vCPUs (AMD EPYC).", "RPBE single point of the guest in the perfect crystal, in our DFT code (145 atoms): 69 s on one H200.", "RPBE single point of the perfect supercell, in our DFT code (144 atoms): 41 s on one H200.", "r²SCAN single point of the bicrystal with its guests, in our DFT code (230 atoms): 73 s on one H200.", "PBEsol single point of the bicrystal with its guests, in our DFT code (230 atoms): 45 s on one H200.", "PBEsol single points of the grains' perfect crystals, in our DFT code (1 atoms): 10 s on one H200.", "RPBE single point of the bicrystal with its guests, in our DFT code (230 atoms): 59 s on one H200.", "RPBE single points of the grains' perfect crystals, in our DFT code (1 atoms): 10 s on one H200.", "r²SCAN single point of the bicrystal, in our DFT code (228 atoms): 74 s on one H200.", "PBEsol single point of the bicrystal, in our DFT code (228 atoms): 44 s on one H200.", "RPBE single point of the bicrystal, in our DFT code (228 atoms): 41 s on one H200.", "r²SCAN transmission in our DFT code, 2 runs (331 to 332 atoms): 192 to 204 s each on one H200.", "PBEsol transmission in our DFT code, 2 runs (331 to 332 atoms): 165 to 171 s each on one H200.", "LAK transmission in our DFT code, 2 runs (331 to 332 atoms): 230 to 256 s each on one H200.", "r²SCAN relaxation of the boundary with its guests taken out again, in our DFT code (228 atoms): 20 s on one H100."]}